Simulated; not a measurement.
{"formula": "KMoTeO6", "space_group": "P-31c", "property": "band gap", "method": {"name": "HSE06, without phonons or spin–orbit coupling", "program": "dft", "known_error": "In our one test on a magnet of a 4d or 5d metal HSE06's gap was about 2 eV wider than the measured one, and in 44 magnetic insulators of 3d metals it missed by 0.7 eV on average."}, "notes": ["Whether the gap is direct is judged in the zone of the magnetic cell, which is twice as large as the crystal's primitive cell and folds its bands.", "Spin–orbit coupling, which is left out, may change this gap.", "An atomic sphere holds only a third to three quarters of a 4d or 5d ion's spin.", "The remaining notes are on the crystal's structure and ground state.", "r²SCAN can choose the wrong magnetic order, or give one to a crystal that really has none."], "caution": "The crystal's structure or ground state is in some doubt; see the notes after the results.", "values": {"band_gap_eV": 1.8, "gap_type": "indirect", "least_direct_gap_eV": 2.11, "band_gap_with_spin_orbit_eV": null, "sizes_of_the_largest_moments_within_atomic_spheres_μB": {"Mo": 0.49}}, "structure": {"cell": {"a": 5.306, "c": 11.668}, "sites": [["K", "2b", 0, 0, 0], ["Mo", "2c", "1/3", "2/3", 0.25], ["Te", "2d", "2/3", "1/3", 0.25], ["O", "12i", 0.0012, 0.4056, 0.6549]], "relaxed_in": "r²SCAN", "starting_structure": "a calculated one from the Alexandria database"}, "ground_state": {"method": "r²SCAN", "program": "dft", "energy_above_hull_meV_per_atom": 92, "band_gap_eV": 0.6, "band_gap_with_spin_orbit_eV": 0.59, "magnetic_order": "antiferromagnetic", "kind_of_order_is_decided_in_this_method": false}, "notes_on_the_results": {"notes": ["HSE06 with spin–orbit coupling isn't set up here for magnets. The change that the coupling makes in r²SCAN would leave a gap of 1.79 eV, but what it does to this partly filled shell there needn't hold in HSE06.", "The remaining notes are on the crystal's structure and ground state.", "The magnetic order is undecided, since the states that were compared may fill their orbitals differently.", "In its magnetic order, a distortion shifts atoms by up to 0.02 Å, which is averaged out in the structure that is given."]}, "run_times": {"this_property": ["HSE06 single point with band energies (36 atoms, 15 k-points, bands at 9 k-points, spin-polarised): 80 s on 32 vCPUs (Intel Xeon)."]}}